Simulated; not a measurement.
{"formula": "Ti6As2O", "space_group": "C2/m", "property": "orbital make-up of the electronic states", "method": {"name": "r²SCAN, with Löwdin's projections of the states", "program": "our DFT code", "known_error": "In our tests on 61 crystals, our DFT code and VASP agreed within 0.05 eV on a centre and 1 point on a share nine times in ten, but another choice of orbitals often changes a share by 10 to 60% of itself, and typically moves a centre by 0.1 eV, or by 0.3 for an early metal's d and 0.7 for a metal's p."}, "notes": ["Our DFT code projects the states on free atoms' orbitals, made orthogonal by Löwdin's method, and our own script averages over energy, so counts and shares are approximate.", "A shell's centre is the mean energy of the middle 80% of its filled states, over all its element's atoms, and its marks are the means around their 10% and 90% points. Its count includes its share of the bonds, so a formally empty shell has one too.", "What a shell has below the lowest energy that is counted, as in the 2s bands of N, O and F, is left out, so its count can be short.", "Energies are from the Fermi level, and states are counted down to −12 eV, or −17 for As 4s. A shell may have gaps between its marks, so its centre is a mean and needn't be a level. Weight in a distant band can pull a mark far out, and the centre too.", "Densities of states are of both spins, and are converged to about 5%, except beside narrow peaks and in dips. Those at the Fermi level are averaged over about 0.1 eV, so beside a steep edge they take in its tail.", "The rest of the states lies in shells that aren't named, such as most elements' outer s, or in no orbital, as between the atoms. Most metals' empty p shells aren't projected on, so their neighbours' counts and shares take in part of that weight."], "structure": {"cell": {"a": 9.959, "b": 3.349, "c": 7.869, "beta": 91.2}, "sites": [["Ti", "4i", 0.0503, 0, 0.7407], ["Ti", "4i", 0.3642, 0, 0.5523], ["Ti", "4i", 0.3685, 0, 0.9584], ["As", "4i", 0.2462, 0, 0.2505], ["O", "2a", 0, 0, 0]], "relaxed_in": "r²SCAN", "starting_structure": "a calculated one, made by putting other elements into a structure from the Materials Project or the Crystallography Open Database and relaxing it with the learned potential PET-OMat"}, "values": {"filled_shells": {"Ti 3d": {"electrons_per_atom": 2.9, "centre_eV": -1.68, "lower_mark_eV": -5.3, "upper_mark_eV": -0.3}, "As 4s": {"electrons_per_atom": 1.5, "centre_eV": -12.29, "lower_mark_eV": -12.9, "upper_mark_eV": -9.9}, "As 4p": {"electrons_per_atom": 3.8, "centre_eV": -4.4, "lower_mark_eV": -5.8, "upper_mark_eV": -2.4}, "O 2p": {"electrons_per_atom": 4.9, "centre_eV": -7.51, "lower_mark_eV": -7.9, "upper_mark_eV": -5.9}}, "states_at_the_fermi_level_per_eV_per_atom": 0.64, "mean_states_per_eV_per_atom_in_ranges_from_the_fermi_level": {"−1.5 to 0 eV": 0.8, "−0.3 to 0 eV": 0.67, "0 to 0.3 eV": 0.65, "0 to 1.5 eV": 0.84}, "shares_at_the_fermi_level_percent": {"Ti 3d": 92, "As 4p": 2, "O 2p": 1, "the rest": 5}, "states_at_the_fermi_level_per_eV_per_atom_of_its_element": {"Ti 3d": 0.88, "As 4s": 0.008, "As 4p": 0.051, "O 2p": 0.048}}, "ground_state": {"method": "r²SCAN", "program": "our DFT code", "energy_above_hull_meV_per_atom": 42, "magnetic_order": "none"}, "notes_on_the_results": {"notes": ["Within 1.5 eV of the Fermi level the density of states, per eV and atom and averaged over about 0.1 eV, is highest (1.14) at −1.20 eV. Within 1.5 eV of the Fermi level it is lowest (0.62) at +0.30 eV."]}, "run_times": {"this_property": ["Our DFT code, r²SCAN single point with density of states (9 atoms, 605 k-points, 3,969-point k-mesh for the density of states): 49 s on 16 vCPUs (AMD EPYC)."]}}